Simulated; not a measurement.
{"formula": "TbB4", "space_group": "P4/mbm", "property": "the elastic constants, and the bulk, shear and Young's moduli", "method": {"name": "small strains, starting from the crystal as relaxed in optB88-vdW", "program": "VASP 6.6.1", "run_in": "optB88-vdW", "as_run": ["VASP strained the relaxed crystal, in optB88-vdW."], "in_general": "The cell is strained slightly along each independent direction, its atoms are relaxed, and the elastic constants are read from the stresses, in the ground state's own method and magnetic order. The moduli are Hill's means for a dense polycrystal at 0 K. They say how a perfect crystal gives at first, and nothing of when it yields or breaks. Our DFT code, VASP or ABINIT gives the forces and stresses, and our own scripts fit the constants to them. Outside our DFT code they also relax the atoms, and they correct VASP's stress for its cutoff.", "caveats": ["Our PAW files hold the 4f electrons of Tb in the core, as those of a trivalent ion, so its 4f moments and levels are left out unless a method treats that shell by name."]}, "notes": ["VASP strained the relaxed crystal, in optB88-vdW."], "structure": {"cell": {"a": 7.112, "c": 4.033}, "sites": [["Tb", "4g", 0.1817, 0.6817, 0], ["B", "4e", 0, 0, 0.203], ["B", "4h", 0.4128, 0.9128, 0.5], ["B", "8j", 0.0387, 0.1761, 0.5]], "relaxed_in": "optB88-vdW", "starting_structure": "a measured one from the Crystallography Open Database"}, "values": {"bulk_modulus_in_GPa": 182, "shear_modulus_in_GPa": 145, "Young's_modulus_in_GPa": 343}, "notes_on_the_results": {"notes": ["Elastic constants in GPa (atoms relaxed under strains of about 2%, x along a and y in the plane of a and b): C₁₁ = 443, C₁₂ = 79.7, C₁₃ = 39.5, C₃₃ = 432, C₄₄ = 113, C₆₆ = 133.", "A polycrystal, by Hill's mean: bulk modulus 182 GPa, shear modulus 145 GPa, Young's modulus 343 GPa, Poisson's ratio 0.18."]}, "run_times": {"this_calculation": ["The learned potential PET-OMat, finite-difference Hessian to precondition DFT's relaxation, 4 runs (20 atoms): 10 to 13 s each on 4 vCPUs (AMD EPYC), summing to 43 s.", "VASP, optB88-vdW relaxation in a fixed cell for the elastic constants, 4 runs (20 atoms, 896 k-points): from 5.8 min (3 steps) to 9.1 min (4 steps) on 32 vCPUs, summing to 29 min.", "Together these used 15 vCPU-hours."]}}